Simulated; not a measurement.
{"formula": "Tl3VS4", "space_group": "I-43m", "property": "relaxed structure and ground state", "method": {"name": "PBEsol", "program": "dft", "in_general": "The crystal is relaxed with density functional theory in a plane-wave PAW code, using PBEsol, a GGA functional, with spin. DFT starts from a learned potential's guess (PET-MAD or PET-OMat) where that lies near the starting structure, and from the starting structure too where the guess goes far. A few collinear magnetic orders are tried wherever a moment survives, and the relaxation keeps the starting symmetry unless such an order lowers it. All this is at 0 K, for perfectly ordered crystals, without zero-point energy, spin–orbit coupling, a Hubbard U or long-range dispersion forces.", "caveats": ["Spin–orbit coupling, which is left out, may narrow this gap. In our tests on 202 insulators with thallium, pooled over methods from PBE and r²SCAN to hybrids and G₀W₀, it took 0.15 eV off the gap in the median, and up to 1.0."]}, "values": {"volume_Å3_per_atom": 25.75, "density_g_per_cm3": 6.39, "formation_energy_eV_per_atom": -0.581, "band_gap_eV": 1.86, "least_direct_gap_eV": 1.86, "magnetic_order": "none"}, "structure": {"cell": {"a": 7.441}, "sites": [["Tl", "6b", 0, 0.5, 0.5], ["V", "2a", 0, 0, 0], ["S", "8c", 0.1667, 0.1667, 0.1667]], "relaxed_in": "PBEsol", "starting_structure": "a measured one from the Crystallography Open Database", "before_relaxation": {"space_group": "I-43m", "cell": {"a": 7.504}, "sites": [["Tl", "6b", 0, 0.5, 0.5], ["V", "2a", 0, 0, 0], ["S", "8c", 0.167, 0.167, 0.167]]}}, "measured": ["Measured at an unlisted temperature: a = 7.504 Å (Comptes Rendus Hebdomadaires des Seances de l'Academie des Sciences, Serie C, Sciences Chimiques 287, 47, 1978; COD 1530958). The relaxed volume is 2.5% smaller. In the measured cell, the relaxed fractional coordinates put every atom within 0.01 Å of its measured place."], "notes_on_the_results": {"notes": ["Relaxed Tl₃VS₄: space group I-43m, 8 atoms in the primitive cell, 25.75 Å³ per atom, 6.39 g/cm³", "Neighbours: Tl has 4 S at 3.04 Å, 4 Tl at 3.72 Å and 2 V at 3.72 Å. V has 4 S at 2.15 Å [VS₄ tetrahedron]. S has 1 V at 2.15 Å and 3 Tl at 3.04 Å.", "Formation energy: −0.581 eV per atom, from hcp Tl (space group P6_3/mmc), bcc V (space group Im-3m) and orthorhombic S₈ (space group Fddd).", "Magnetism: no moments survive from a start with parallel spins.", "Band gap (PBEsol): 1.86 eV, direct, at N. Spin–orbit coupling, which is left out, may narrow this gap. In our tests on 202 insulators with thallium, pooled over methods from PBE and r²SCAN to hybrids and G₀W₀, it took 0.15 eV off the gap in the median, and up to 1.0."]}, "run_times": {"this_calculation": ["PBEsol single point (8 atoms, 4×4×4 k-mesh, spin-polarised): 7 s on 4 vCPUs (AMD EPYC).", "PBEsol relaxation, 2 runs (8 atoms): 6 s (4×4×4 k-mesh, 5 steps) and 8 s (6×6×6 k-mesh, 4 steps) on 4 vCPUs (AMD EPYC).", "PBEsol single point with band energies, 2 runs (8 atoms, 4×4×4 k-mesh): 5 s (bands at 16 k-points) and 6 s (bands at 32 k-points) on 4 vCPUs (AMD EPYC).", "Together these used 2.1 vCPU-minutes."]}}